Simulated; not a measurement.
{"formula": "HfNi4Zn8", "space_group": "I4/mmm", "property": "optical response and colour of a metal", "method": {"name": "r²SCAN", "program": "dft", "known_error": "In our tests on 21 metals, its reflectance near 633 nm missed the measured one by 4 percentage points in the median, but by 19 to 28 in copper, TiN and AuAl₂, and in an earlier test by 38 in VN."}, "notes": ["The spectrum is that of independent particles, without local fields or spin–orbit coupling. The free electrons' damping isn't calculated, but taken as 0.1 eV. The transitions between bands are smeared by 0.1 eV, and their lifetimes, which would smooth peaks and dips, are left out.", "A reflectance is a flat surface's at normal incidence, and the colour is that of its mirror reflection in daylight. They and ε are means over polarisations. The film is free-standing and has that mean ε, and the sunlight is AM1.5G. The sphere is far smaller than the wavelength, and a value for a range is a mean over photon energy.", "The lowest plasmon is taken as the first energy at which ε₁ rises through zero with an ε₂ under 2, or under 5 if that zero is sharp. The strongest peak of energy loss can lie far higher. Over 8 eV ε₁ often grazes zero, so the plasmon can be many eV wide, and another zero could have counted. Its energy hasn't been tested against measurement."], "structure": {"cell": {"a": 8.326, "c": 4.95}, "sites": [["Hf", "2a", 0, 0, 0], ["Ni", "8f", 0.25, 0.25, 0.25], ["Zn", "8i", 0.3401, 0, 0], ["Zn", "8j", 0.2828, 0.5, 0]], "relaxed_in": "r²SCAN", "starting_structure": "a guess, made by putting other elements into a known structure and scaling its cell"}, "values": {"unscreened_plasma_energy_of_free_electrons_eV": 4.35, "least_unscreened_plasma_energy_over_polarisations_eV": 3.73, "polarisation_of_plasmon_and_onset": "across c", "lowest_plasmon_eV": 13.81, "interband_onset_eV": null, "reflectance_percent": {"450 nm": 54, "550 nm": 57, "633 nm": 55, "650 nm": 55}, "permittivity_at_633_nm": {"ε1": -2.2, "ε2": 18}, "interband_ε2": {"0.5 eV": 118, "0.75 eV": 65, "1 eV": 36, "1.25 eV": 22, "1.5 eV": 16, "2 eV": 18, "3 eV": 14, "5 eV": 6.8}, "plasmonic_quality_−ε1/ε2_at_633_nm": 0.12, "colour_CIELAB": {"L*": 80, "a*": 0, "b*": 3, "C*": 3}, "sunlight_absorbed_by_an_opaque_piece_percent": 35, "daylight_through_a_10_nm_film_percent": 26, "width_of_hyperbolic_range_eV": 0.0, "absorption_of_a_small_sphere_in_water_um2_per_um3": {"400 to 700 nm": 17, "700 to 1350 nm": 5.2}, "mean_interband_ε2_from_800_to_2500_nm": 44}, "ground_state": {"method": "r²SCAN", "program": "dft", "energy_above_hull_meV_per_atom": 26, "magnetic_order": "none"}, "notes_on_the_results": {"notes": ["The free electrons' plasma energy is 4.35 eV (4.6 across c and 3.7 along c). The plasmon is given for light polarised across c, where the crystal conducts best. With the transitions between bands, the lowest plasmon lies at 13.81 eV, where that polarisation's ε₁ rises through zero and ε₂, with the free electrons' part, is 1.1.", "For light polarised across c, the ε₂ of the transitions between bands is already over 1 at 0.3 eV, the lowest energy that is looked at, so no onset is given. A clear window, in which it stays under 1 just above the plasmon, is looked for only where the plasmon lies under 5 eV.", "At 633 nm, by axis, ε is −5.2 + 18i across c and 3.9 + 18i along c. Depending on the polarisation, it reflects 58% across c and 49% along c, a contrast of 10 points by the unrounded values.", "The absorption of a small sphere of it in water has no strong, clear peak between 0.5 and 5 eV, but rises to 75 μm² per μm³ by 5 eV. The sphere's plasmon needs ε₁ near −3.5 and a small ε₂.", "From 1.71 eV to 2.72 eV, ε₁ is negative for one polarisation and positive for another, and that is the widest of several such stretches. But to count as hyperbolic it has to be larger in size than ε₂ in both, and no such range is 0.05 eV wide. Within that stretch it comes nearest at 2.04 eV, where ε is −6.4 + 18i across c and 4.4 + 19i along c."]}, "run_times": {"this_property": ["r²SCAN single point with independent-particle optics (13 atoms, 360 k-points, 179 bands, k·p interpolation between the k-points): 1.9 min on 4 vCPUs (AMD EPYC)."]}}